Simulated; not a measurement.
{"property": "XPS core-level shifts at a defect", "host": "bulk 2H-MoS₂", "formula": "MoS2", "space_group": "P6_3/mmc", "defect": "Nb on a site of Mo", "symbol": "Nb_Mo(-1)", "charge": -1, "series": ["Core-level shifts of the host's atoms around a guest on a site of Mo in bulk 2H-MoS₂"], "method": "Every value is calculated by DFT, and not measured, in the plane-wave PAW program VASP 6.6.1. The cell has 120 sites, on the measured lattice (Physical Review B 65, 0921051, 2002), with one mean-value k-point, a cutoff of 320 eV and the PAW files Mo_sv, Nb_sv and S_GW. The start is the lowest state of this charge in an earlier search of many sites, shapes and spins, in r²SCAN and HSE06. Its relaxation is in the meta-GGA r²SCAN, as a closed shell. That state's bonds, charges and core levels are used to choose at most three atoms, within 5.5 Å of the defect. On that structure, r²SCAN, the screened hybrid HSE06 and the GGA PBEsol give each one's binding energy as the difference of two total energies (ΔSCF), without and with a whole core hole. Its electron leaves the cell, the valence electrons relax, and the atoms and the other core electrons are held. The hole has no spin, and there is no spin–orbit coupling. Such an energy holds a constant of the PAW file, so only its shift is given, from a reference in the same supercell. Our own code aligns each cell with the perfect one by its far atoms' core levels, and takes out the potential of a charged defect's images, as Kumagai and Oba's point charges (Phys. Rev. B 89, 195205) in the crystal's calculated static permittivity. Bader charges are from critic2, with the smooth valence density summed in the whole density's basins, so they can differ from all-electron ones. The warm-ups start from neutral atoms' density, which in a charged cell draws a harmless warning from VASP's mixer (BRMIX).", "definitions": "A positive shift is to a higher binding energy. It's that between two peaks of one sample, with one Fermi level, in the limit of few defects. A defect that moves the Fermi level also moves all the peaks together, which isn't counted. A charged defect's own potential is counted, with no screening by free carriers or by a nearby defect of the other sign. The initial-state part is from the Kohn–Sham core level in the ground state, and the screening part is the rest, which is negative where the electrons screen the hole better than at the reference. The final state is the one that an SCF with a closed shell reached, and there are no satellites, widths or intensities. Few atoms lie beside a dilute defect, so a shift doesn't show that its peak could be seen. A small v is a vacancy.", "lab_check": "This method missed its lab check, whose mark was a mean miss of 25%. On 36 shifts of a host's atom with one or two known bonds changed, r²SCAN's mean miss was 0.63 eV, or 56% of the measured shifts' mean size (59% in HSE06 and 52% in PBEsol). Of the 34 that were measured at 0.3 eV or more, it gave 33 the right sign and 1 almost no shift, but it gave the smaller shift of Si–H in silicon the wrong sign. All are lines of O, C, Si, Ge or As, so no metal's line was checked, and none was measured at a lone defect in a bulk crystal. They are of the same bond at a surface, at an interface or in a film, where its strain, screening and charge differ. Our shift was too large in 13 of the 14 where our defect was charged (mostly O–H), and too small in 15 of the 22 where it was neutral. On 6 shifts between two forms of a guest, mostly in heavily doped or implanted samples, r²SCAN's mean miss was 2.55 eV (89%), with every sign right. Most of that miss is from two shifts in SiO₂ between forms of opposite charge, which it made about 2.5 times too large.", "known_error": "In our tests in r²SCAN, a cell about twice as large moved 35 shifts at 16 charged defects by a mean 0.02 eV (1.5% of their mean size) and at most 0.08, and 12 shifts at 6 neutral ones by a mean 0.04 eV (6%) and at most 0.15, at a deep defect in silicon. A cutoff of 600 eV with harder PAW files for the light elements moved 20 shifts by a mean 0.01 eV (0.7%). Like atoms' core levels in the perfect cells differ by up to 0.04 eV, and mostly by under 0.01, so a shift of under 0.1 eV means little. Searching 61 defects again, with three times the random moves, found a lower state at 7 of their 183 stable charges (4%).", "notes": ["Nb's own line isn't given, as this defect is the reference for Nb's other forms in this crystal.", "In our tests on a few gas molecules, the frozen core of this PAW file for S made S 2p shifts about 6% larger than all-electron ΔSCF's in PySCF.", "In our test on one pair of gas molecules, the frozen core of this PAW file for Mo made the Mo 3d shift 7% larger than all-electron ΔSCF's in PySCF."], "lines": [{"line": "S 2p", "atom": "S7", "which": "the S whose bonds the defect changes most, or one of several such, which is on or near a site of its own, 2.4 Å from the nearest part of the defect", "neighbours_in_r²SCAN": "2 Mo at 2.41 Å and 1 Nb at 2.44 Å", "Bader_charge_in_r²SCAN_e": -0.71, "against": "the line of S in the perfect crystal", "shift_eV": {"r²SCAN": -0.66, "HSE06": -0.69, "PBEsol": -0.64}, "agreement_between_methods": "The three methods agree on the sign. They span 0.05 eV, or 8% of their mean size.", "parts_in_r²SCAN_eV": {"initial_state": -0.7, "screening": 0.04}, "alignment_and_images_included_in_r²SCAN_eV": -0.25, "reference_sites_in_r²SCAN": [{"neighbours": "3 Mo at 2.40 Å", "Bader_charge_e": -0.62}]}, {"line": "Mo 3d", "atom": "Mo9", "which": "of the Mo at and around the defect, the one with the largest initial-state shift, which is on or near a site of its own, 3.2 Å from the nearest part of the defect", "neighbours_in_r²SCAN": "6 S at 2.40 to 2.41 Å", "Bader_charge_in_r²SCAN_e": 1.22, "against": "the line of Mo in the perfect crystal", "shift_eV": {"r²SCAN": -0.49, "HSE06": -0.51, "PBEsol": -0.47}, "agreement_between_methods": "The three methods agree on the sign. They span 0.04 eV, or 8% of their mean size.", "parts_in_r²SCAN_eV": {"initial_state": -0.49, "screening": 0.0}, "alignment_and_images_included_in_r²SCAN_eV": -0.24, "reference_sites_in_r²SCAN": [{"neighbours": "6 S at 2.40 Å", "Bader_charge_e": 1.24}]}], "structure_in_r²SCAN": {"shape": "One Nb lies on a 6-fold site of Mo, with 6 S at 2.44 Å.", "largest_force_eV_per_Å": 0.01, "triplet_above_the_closed_shell_at_this_structure_and_k_point_eV": 1.22, "nearest_and_most_shifted_atoms": {"columns": "atom, x, y and z (Å from the defect's middle), Bader charge (e), and initial-state shift (eV; Mo 3d and S 2p) from its own site in the perfect crystal, or for one of the defect's own atoms from its reference", "rows": ["Nb1 0.000 0.000 0.000 +1.62 –", "S2 1.618 -0.935 1.572 -0.71 -0.70", "S3 -1.618 -0.935 1.572 -0.71 -0.70", "S4 1.618 -0.935 -1.572 -0.71 -0.70", "S5 -1.617 -0.936 -1.573 -0.71 -0.70", "S6 0.001 1.870 -1.572 -0.71 -0.70", "S7 0.000 1.871 1.571 -0.71 -0.70", "Mo8 -3.186 -0.005 0.000 +1.22 -0.49", "Mo9 3.186 -0.005 0.000 +1.22 -0.49", "Mo10 -1.591 2.762 -0.001 +1.22 -0.49", "Mo11 -1.596 -2.760 0.000 +1.22 -0.49", "Mo12 1.591 2.763 0.000 +1.22 -0.49", "Mo13 1.597 -2.760 0.000 +1.22 -0.49", "S14 -3.168 1.829 1.550 -0.64 -0.39", "S15 -3.168 1.828 -1.551 -0.64 -0.39", "S16 0.000 -3.658 1.551 -0.64 -0.39"]}, "primitive_cell_Å": ["3.1690 0.0000 0.0000", "-1.5845 2.7444 0.0000", "0.0000 0.0000 12.3240"], "supercell_matrix": [[4, 0, 0], [0, -1, -1], [3, 5, 0]], "nearest_image_Å": 12.7}, "run_times": ["r²SCAN relaxation in VASP, with core levels and a triplet's single point (120 atoms): 335 s on 16 vCPUs (AMD EPYC).", "r²SCAN relaxation of the perfect cell in VASP, with core levels (120 atoms): 196 s on 16 vCPUs (AMD EPYC).", "r²SCAN single point in VASP, and its Bader charges in critic2, 2 runs (120 atoms): 137 to 260 s each on 16 vCPUs (AMD EPYC, Intel Xeon).", "r²SCAN single points without a core hole and with each, in VASP, from a semilocal warm-up, 3 runs (120 atoms): 333 to 572 s each on 16 vCPUs (AMD EPYC, Intel Xeon).", "HSE06 single point without a core hole, in VASP, from a semilocal warm-up, 2 runs (120 atoms): 993 to 1,398 s each on 16 vCPUs (AMD EPYC).", "HSE06 single point with a core hole, in VASP, from a semilocal warm-up, 4 runs (120 atoms): 746 to 1,094 s each on 16 vCPUs (AMD EPYC, Intel Xeon).", "PBEsol single points without a core hole and with each, in VASP, from a semilocal warm-up, 3 runs (120 atoms): 154 to 336 s each on 16 vCPUs (AMD EPYC, Intel Xeon).", "PBEsol single point without a core hole, in VASP, from a semilocal warm-up (120 atoms): 152 s on 16 vCPUs (AMD EPYC)."]}